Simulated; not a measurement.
{"formula": "ZnS2", "space_group": "Pa-3", "property": "large polarons", "method": {"name": "r²SCAN, by Fröhlich's model and Feynman's solution of it, from the band masses, the Born charges and the vibrations at Γ", "program": "dft", "known_error": "In our tests on six simple semiconductors and halides, the electrons' coupling lay within 20% of the value that follows from measurements in five (listed by Devreese, arXiv:cond-mat/0004497) and was half of it in CuCl (whose measured phonon we took from memory), and holes, edges of d or f bands and compounds of Pb, Bi or Po weren't tested."}, "notes": ["Masses are in electron masses, at the polar phonons' energy from each band edge, and α is the Fröhlich coupling. The model leaves out short-range forces, which can trap a carrier whatever its α.", "Here k is in the reciprocal vectors of the cell that is given.", "The remaining notes are on the crystal's structure and ground state.", "The gap in r²SCAN is typically 20 to 30% too narrow, by our tests."], "structure": {"cell": {"a": 5.949}, "sites": [["Zn", "4a", 0, 0, 0], ["S", "8c", 0.3994, 0.3994, 0.3994]], "relaxed_in": "r²SCAN", "starting_structure": "a calculated one from the Materials Project"}, "values": {"electron_frohlich_coupling": 1.15, "electron_polaron_binding_meV": 34, "electron_polaron_mass_m_e": 0.66, "hole_frohlich_coupling": 1.28, "hole_polaron_binding_meV": 37, "hole_polaron_mass_m_e": 0.69, "mean_longitudinal_polar_phonon_meV": 29}, "ground_state": {"method": "r²SCAN", "program": "dft", "energy_above_hull_meV_per_atom": 145, "magnetic_order": "none"}, "notes_on_the_results": {"notes": ["ε∞ is 7.52 and ε₀ is 16.4, and 1/ε∞ − 1/ε₀, as a mean over directions, is 0.0720. The longitudinal polar modes that screen most lie at about 31 meV.", "Electrons, at a point near k = (0.23, 0.23, 0.23): the conductivity mass is 0.54, and α uses ⟨√m⟩² = 0.54. Summed over the polar modes, α is 1.15, and with a mean phonon of 29 meV the length √(ħ/2mω) is 15.7 Å. The polaron is bound by 33.7 meV, and its mass is 0.66.", "Holes, at Γ: the conductivity mass is 0.53, and α uses ⟨√m⟩² = 0.66, over 2 bands. Summed over the polar modes, α is 1.28, and with a mean phonon of 29 meV the length √(ħ/2mω) is 14.1 Å. The polaron is bound by 37.4 meV, and its mass is 0.69. With the band's anisotropy, the coupling is taken to add to the polaron's mass as α = 1.43 would in a round band. By direction and band, the masses run from about 0.23 to 5.1 or more, so one mass stands for them only roughly."]}, "run_times": {"this_property": ["r²SCAN DFPT Γ-point phonons, permittivity and Born charges with their ground state (12 atoms, 5×5×5 k-mesh, further k-points of its own for the field's response): 28 s on 16 vCPUs (AMD EPYC).", "r²SCAN single point with band energies (12 atoms, 54 k-points, bands at 134 k-points): 9 s on 16 vCPUs (AMD EPYC).", "r²SCAN single point with band energies, 2 runs (12 atoms, 54 k-points): 6 s (bands at 1 k-point) and 12 s (bands at 56 k-points) on 4 vCPUs (AMD EPYC).", "Together these used 11 vCPU-minutes."]}}